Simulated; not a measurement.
{"formula": "LiSm2OsO6", "space_group": "P2_1/c", "property": "band gap", "method": {"name": "HSE06, without phonons or spin–orbit coupling", "program": "our DFT code", "known_error": "In our one test on a magnet of a 4d or 5d metal HSE06's gap was about 2 eV wider than the measured one, and in 44 magnetic insulators of 3d metals it missed by 0.7 eV on average."}, "notes": ["Whether the gap is direct is judged in the zone of the magnetic cell, which is twice as large as the crystal's primitive cell and folds its bands.", "Real 4f levels can lie within the gap, and absorb light below it.", "Spin–orbit coupling, which is left out, may change this gap.", "The remaining notes are on the crystal's structure and ground state.", "Sm is calculated as trivalent, with its 4f electrons held in the core, so their moment and levels are left out. Its PAW file is pslibrary's, regenerated with an added f projector that was set by agreement with VASP.", "Sm's empty 4f level may really lie below the conduction band, and narrow the gap.", "A non-collinear magnetic order, of which none was calculated, may be lower.", "The ground state's values with spin–orbit coupling are our DFT code's without it, plus the changes that VASP finds in r²SCAN, since our DFT code can't add it with our PAW files that hold 4f electrons in the core.", "The magnetic orders were compared without spin–orbit coupling, which is strong on Os, and can change which is lowest.", "r²SCAN can choose the wrong magnetic order, or give one to a crystal that really has none."], "caution": "The crystal's structure or ground state is in some doubt; see the notes after the results.", "structure": {"cell": {"a": 5.367, "b": 5.762, "c": 9.295, "beta": 124.53}, "sites": [["Li", "2a", 0, 0, 0], ["Sm", "4e", 0.2301, 0.0739, 0.7487], ["Os", "2d", 0.5, 0, 0.5], ["O", "4e", 0.1505, 0.1835, 0.4499], ["O", "4e", 0.2669, 0.7097, 0.4442], ["O", "4e", 0.3598, 0.0347, 0.2552]], "relaxed_in": "r²SCAN", "starting_structure": "a calculated one from the Materials Project"}, "values": {"band_gap_eV": 2.42, "gap_type": "direct", "least_direct_gap_eV": 2.42, "band_gap_with_spin_orbit_eV": null}, "ground_state": {"method": "r²SCAN", "program": "our DFT code", "energy_above_hull_meV_per_atom": 0, "band_gap_eV": 1.21, "band_gap_with_spin_orbit_eV": 1.08, "magnetic_order_without_4f_moments": "antiferromagnetic"}, "notes_on_the_results": {"notes": ["HSE06 with spin–orbit coupling isn't set up here for magnets. The change that the coupling makes in VASP's r²SCAN would leave a gap of 2.29 eV, but what it does to this partly filled shell there needn't hold in HSE06.", "The remaining notes are on the crystal's structure and ground state.", "The ground state's band edges weren't searched for again with spin–orbit coupling, so its gap with that may be too wide."]}, "run_times": {"this_property": ["Our DFT code, HSE06 single point with band energies (40 atoms, 16 k-points, bands at 1 k-point, spin-polarised): 6.8 min on 32 vCPUs (AMD EPYC)."]}}